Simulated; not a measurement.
{"formula": "Mg2MnTaO6", "space_group": "P1", "property": "piezoelectric response", "method": {"name": "r²SCAN+U (U = 1.7 eV on Mn), from the Berry phases and stresses of strained cells, the Born charges and the vibrations at Γ, at 0 K, with those charges from Berry phases, and with the electronic permittivity in HSE06, in its magnetic order", "program": "dft", "known_error": "In our tests of r²SCAN on three crystals like wurtzite, d₃₃ was 2 to 20% from the measured one, and a soft crystal's coefficients, or those whose electrons' and atoms' parts largely cancel, can be much further off; none of those tests was on a magnet."}, "notes": ["Perturbation theory here doesn't take r²SCAN with spin, so the electronic permittivity, on which k² and g rest in part, is HSE06's. In our tests HSE06's electronic permittivity was 5% below the measured one in MnO, and 7 to 25% below PBEsol+U's in four oxides.", "The coefficients are the independent ones of one domain, in Voigt's notation, with x along a and y in the plane of a and b. e is for a held strain, and d for a free crystal. Both change sign in the inverted crystal.", "The values leave out spin–orbit coupling.", "The remaining notes are on the crystal's structure and ground state.", "In our tests on oxides, the gap in r²SCAN with a U missed measured ones by 0.5 eV on average, and was about as often too wide as too narrow.", "r²SCAN+U can choose the wrong magnetic order, or give one to a crystal that really has none."], "caution": "The crystal's structure or ground state is in some doubt; see the notes after the results.", "values": {"largest_longitudinal_e_C_per_m2": 1.26, "largest_longitudinal_d_pC_per_N": 6.0, "largest_shear_d_pC_per_N": 9.2, "size_of_hydrostatic_d_pC_per_N": 1.0, "largest_longitudinal_g_mV_m_per_N": 32.4, "largest_thickness_coupling_k2_percent": 2.7, "largest_shear_thickness_coupling_k2_percent": 3.4, "largest_clamped_film_e31f_C_per_m2": 1.21, "largest_harvesting_figure_GPa": 8.3, "e_C_per_m2": {"e11": 0.0, "e12": 0.06, "e13": -0.17, "e14": 0.28, "e15": -0.14, "e16": -0.17, "e21": -0.21, "e22": -0.16, "e23": -0.2, "e24": -0.6, "e25": -0.21, "e26": 0.1, "e31": 0.26, "e32": 0.44, "e33": -0.83, "e34": -0.62, "e35": 0.07, "e36": 0.08}, "d_pC_per_N": {"d11": 0.4, "d12": 0.0, "d13": -1.1, "d14": 3.5, "d15": -1.5, "d16": -1.8, "d21": -0.9, "d22": 0.6, "d23": 0.1, "d24": -7.4, "d25": -2.4, "d26": 0.9, "d31": 0.8, "d32": 3.4, "d33": -3.6, "d34": -7.5, "d35": 0.4, "d36": 0.4}}, "structure": {"cell": {"a": 5.047, "b": 5.168, "c": 5.405, "alpha": 62.71, "beta": 89.7, "gamma": 61.67}, "sites": [["Mg", "1a", 0, 0, 0], ["Mg", "1a", 0.4957, 0.9979, 0.507], ["Mn", "1a", 0.2809, 0.429, 0.8741], ["Ta", "1a", 0.7842, 0.4231, 0.3769], ["O", "1a", 0.073, 0.2521, 0.1678], ["O", "1a", 0.1808, 0.2471, 0.6768], ["O", "1a", 0.4099, 0.5234, 0.1594], ["O", "1a", 0.5608, 0.526, 0.669], ["O", "1a", 0.7065, 0.8772, 0.2028], ["O", "1a", 0.8854, 0.9477, 0.6644]], "relaxed_in": "r²SCAN+U (U = 1.7 eV on Mn)", "starting_structure": "a calculated one from the Alexandria database"}, "ground_state": {"method": "r²SCAN+U", "program": "dft", "energy_above_hull_meV_per_atom": 44, "magnetic_order": "ferromagnetic", "kind_of_order_is_decided_in_this_method": false}, "notes_on_the_results": {"notes": ["Elastic constants, with the atoms free and no field: C₁₁ = 326, C₁₂ = 132, C₁₃ = 116, C₂₂ = 277, C₂₃ = 101, C₃₃ = 290, C₄₄ = 84.1, C₅₅ = 96.5 and C₆₆ = 97.2 GPa, among others.", "The longitudinal e is largest in size along (x, y, z) = (−0.05, 0.50, 0.87), at −1.26 C/m². Of that, −0.27 comes from the electrons with the atoms held, and −0.99 from the atoms' shifts.", "A plate's most nearly longitudinal thickness vibration has a coupling k² of up to 2.7%, with the plate's normal along (x, y, z) = (−0.04, 0.49, 0.87). Along it, the static permittivity with the cell held is 19.4, and the stiffness against stretching is 332 GPa. A shear thickness vibration's k² is up to 3.4%, with the normal along (x, y, z) = (−0.11, 0.96, 0.26). Its motion is along (x, y, z) = (0.07, −0.38, 0.92), with an e of 0.65 C/m² in size and a stiffness at zero field of 81.4 GPa. The static permittivity along that normal is 16.6.", "In a film that its substrate holds in the plane, the transverse coefficient e₃₁,f, which is the charge on its faces for a stretch in the plane, is up to 1.21 C/m² in size, with the film's normal along (x, y, z) = (−0.13, 0.47, 0.87). With that normal, e₃₁,f is +1.21 C/m² for a stretch along (x, y, z) = (0.21, 0.87, −0.44), against +0.54 for one across that. Of the +1.21, +0.07 comes from the electrons with the atoms held, and +1.14 from the atoms' shifts. The harvesting figure e₃₁,f²/ε is up to 8.3 GPa, with the normal along (x, y, z) = (−0.18, 0.52, 0.84), where e₃₁,f is 1.20 C/m² in size and the film's relative permittivity is 19.6.", "In size, the largest longitudinal d is 6.0 pC/N, along (x, y, z) = (0.00, 0.48, 0.87). The largest voltage coefficient g of a plate with electrodes on its faces, which is d over the free crystal's permittivity, both along its normal, is 32.4 mV m/N, along (x, y, z) = (−0.06, 0.53, 0.85). The largest shear coefficient of any cut is 9.2 pC/N in size, with the field along (x, y, z) = (0.00, 0.94, 0.34), and the shear in a plane that contains the field. The hydrostatic coefficient, which is the polarisation that an equal pressure on all sides gives, is 1.0 pC/N in size.", "For comparison, the crystal was relaxed again and calculated wholly in PBEsol, with a U of 3.9 eV on Mn. Its volume there is 0.2% larger. Its gap on the k-mesh is then 1.04 eV. That gives a largest longitudinal e of 1.19 C/m² and d of 6.3 pC/N. That relaxation, and any run in PBEsol with phonons or Berry phases, count in this record's times, but not in its values.", "The remaining notes are on the crystal's structure and ground state.", "The magnetic order is undecided, since the lowest states are too close to rank with confidence.", "The gap depends on the order: in r²SCAN+U and on the same k-points, another state, with opposed spins and no net moment, has a gap that is 0.42 eV wider."]}, "run_times": {"this_property": ["r²SCAN+U finite-difference Γ-point phonons with their ground state (10 atoms, 6×6×6 k-mesh, spin-polarised): 9.5 min on 16 vCPUs (Intel Xeon).", "r²SCAN+U single point with Berry-phase polarisation, 74 runs (10 atoms, spin-polarised): from 12 s to 82 s (both of those: 392 k-points) on 16 vCPUs, summing to 31 min.", "HSE06 single point (10 atoms, 80 k-points, spin-polarised): 89 s on 16 vCPUs (AMD EPYC).", "HSE06 DFPT permittivity and Born charges with their ground state (10 atoms, 80 k-points, further k-points of its own for the field's response, spin-polarised): 3.1 min on 16 vCPUs (AMD EPYC).", "PBEsol+U single point, 4 runs (10 atoms, spin-polarised): from 7 s (48 k-points, light settings) to 15 s (100 k-points) on 4 vCPUs (AMD EPYC), summing to 44 s.", "PBEsol+U single point (10 atoms, 392 k-points, spin-polarised): 14 s on 16 vCPUs (AMD EPYC).", "PBEsol+U search for the lowest filling of the orbitals, 2 runs (10 atoms, 3×3×3 k-mesh, spin-polarised, light settings): 6 to 8 s each on 4 vCPUs (AMD EPYC).", "PBEsol+U relaxation (10 atoms, 100 k-points, spin-polarised, 7 steps): 16 s on 16 vCPUs (AMD EPYC).", "PBEsol+U single point with band energies, 2 runs (10 atoms, 392 k-points, spin-polarised): 24 s (bands at 14 k-points) and 28 s (bands at 264 k-points) on 16 vCPUs (AMD EPYC).", "PBEsol+U DFPT Γ-point phonons, permittivity and Born charges with their ground state (10 atoms, 6×6×6 k-mesh, further k-points of its own for the field's response, spin-polarised): 2.2 min on 16 vCPUs (Intel Xeon).", "PBEsol+U single point with Berry-phase polarisation, 13 runs (10 atoms, 294 k-points, spin-polarised): 8 to 31 s each on 16 vCPUs, summing to 3.8 min.", "Together these used 14 vCPU-hours."]}}